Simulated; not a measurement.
{"formula": "Bi3Al5S12", "space_group": "Ia-3d", "property": "spin–orbit splittings at the band edges", "method": {"name": "r²SCAN with spin–orbit coupling", "program": "dft", "known_error": "In our tests on 11 semiconductors with no atom heavier than tellurium, r²SCAN's split-off energies were typically 5% under the measured ones (in Carrier and Wei, arXiv:cond-mat/0403409), while its gaps are usually too narrow, and its spin splittings have had only one test against measurement (Sakano et al., arXiv:1205.3005)."}, "notes": ["The bands, and so the gap, were made self-consistent with spin–orbit coupling, with no atom moved.", "The crystal has an inversion, which with time reversal keeps every level twofold, so no band's spins are split.", "Coordinates of k are in the reciprocal axes of the conventional cell.", "The remaining notes are on the crystal's structure and ground state.", "Without spin–orbit coupling, the gap in r²SCAN of a compound of Pb, Bi or Po can be far wider than the real one, as it is in PbTe and Bi₂Te₃.", "With spin–orbit coupling a gap in r²SCAN is usually too narrow, so it needn't be nearer the real one than the gap without."], "caution": "The crystal's structure or ground state is in some doubt; see the notes after the results.", "structure": {"cell": {"a": 15.046}, "sites": [["Bi", "24c", 0.125, 0, 0.25], ["Al", "16a", 0, 0, 0], ["Al", "24d", 0.375, 0, 0.25], ["S", "96h", 0.0302, 0.0551, 0.6482]], "relaxed_in": "r²SCAN", "starting_structure": "a calculated one from the Alexandria database"}, "values": {"r²SCAN_gap_without_the_coupling_eV": 2.39, "r²SCAN_gap_with_the_coupling_eV": 1.82, "valence_top_at": "near k = (0.33, 0, 0)", "conduction_bottom_at": "near k = (0.75, 0.08, 0)", "valence_spin_splitting_meV": 0, "valence_spin_splitting_coefficient_α_eV_Å": 0, "conduction_spin_splitting_meV": 0, "conduction_spin_splitting_coefficient_α_eV_Å": 0}, "ground_state": {"method": "r²SCAN", "program": "dft", "energy_above_hull_meV_per_atom": 24, "magnetic_order": "none"}, "notes_on_the_results": {"notes": ["Without the coupling, neither edge is a threefold level that lies clear of the other bands, so no split-off energy is given.", "The remaining notes are on the crystal's structure and ground state.", "The ground state's band edges weren't searched for again with spin–orbit coupling, so its gap with that may be too wide."]}, "run_times": {"this_property": ["r²SCAN+SOC single point with band energies (80 atoms, 2×2×2 k-mesh, with a search for the band edges over many further k-points): 1.8 min on 16 vCPUs (Intel Xeon)."]}}